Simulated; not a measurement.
{"formula": "SnSbTeSe2", "space_group": "P2_1/m", "property": "Bader charges", "method": {"name": "r²SCAN+rVV10, with Bader's analysis of the density", "program": "our DFT code", "known_error": "In our tests on over 100 crystals, our DFT code's and VASP's mean charges of an element differed by 0.01 e in the median, and by about 0.3 e at most, in perchlorates, where our DFT code's match a calculation with all the electrons."}, "notes": ["Sites are numbered by element in the order of the structure's list, and are given only where an element's atoms differ by 0.05 e or more.", "A Bader charge is not an oxidation state: in a salt it's usually smaller, and in an alloy it also counts how the atoms share the space.", "Our own script averages the atoms' charges, and gives any maximum of the density on a bond between two like atoms of a non-metal or metalloid to those atoms.", "Electrons between the atoms, as in an electride, count as an atom's unless the density has a maximum there.", "The values leave out spin–orbit coupling."], "values": {"mean_charges_e": {"Sn": 0.99, "Sb": 0.82, "Te": -0.44, "Se": -0.68}, "charges_of_unlike_sites_e": {"Se1": -0.65, "Se2": -0.71}, "mean_basin_volumes_Å3": {"Sn": 21.4, "Sb": 23.0, "Te": 38.4, "Se": 35.3}}, "structure": {"cell": {"a": 7.103, "b": 3.989, "c": 11.396, "beta": 107.88}, "sites": [["Sn", "2e", 0.1341, 0.25, 0.1413], ["Sb", "2e", 0.2548, 0.25, 0.4929], ["Te", "2e", 0.0113, 0.25, 0.6845], ["Se", "2e", 0.506, 0.25, 0.352], ["Se", "2e", 0.7508, 0.25, 0.9853]], "relaxed_in": "r²SCAN+rVV10", "starting_structure": "a calculated one from the Alexandria database"}, "ground_state": {"method": "r²SCAN+rVV10", "program": "our DFT code", "energy_above_hull_meV_per_atom": 74, "magnetic_order": "none"}, "run_times": {"this_property": ["Our DFT code, r²SCAN+rVV10 single point with Bader charges (10 atoms, 336 k-points): 21 s on 16 vCPUs (AMD EPYC)."]}}